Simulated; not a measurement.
{"formula": "Pt3Ag", "space_group": "Pm-3m", "property": "surface energy and work function", "of": {"face": "(1 1 0)", "terminations": ["2 Pt, with PtAg at 1.40 Å beneath it as cut", "PtAg, with 2 Pt at 1.40 Å beneath it as cut"]}, "method": {"name": "r²SCAN on a slab", "program": "dft", "known_error": "In our r²SCAN tests, work functions were 0.2 eV too low on average and up to 0.7 (37 faces of 16 crystals), and five elements' mean surface energies within 21% of measurement; compounds' are untested."}, "notes": ["The surface stress is rough: in our test on one face of a metal, it went from 0.8 to 1.9 N/m with the mesh and the thickness.", "The cut breaks 26.9 Pt–Ag (2.81 Å) and 26.9 Pt–Pt (2.81 Å) bonds per nm², for the two new faces together.", "The slab's two sides differ, so its energy and stress are their means, and any pair of numbers is in the order of the terminations.", "The slab is bare and stoichiometric. A learned potential (PET-OMat) chose its cut and starting positions, from which r²SCAN relaxed it, with its middle held. A reconstruction may have been missed, and no other thickness was tried.", "The values leave out spin–orbit coupling.", "The remaining notes are on the crystal's structure and ground state.", "A real form can lie above another if it is made at high pressure or temperature. DFT can also misrank two forms, as r²SCAN puts rutile above anatase, and hcp Co above bcc."], "caution": "The crystal's structure or ground state is in some doubt; see the notes after the results.", "structure": {"cell": {"a": 3.968}, "sites": [["Pt", "3c", 0, 0.5, 0.5], ["Ag", "1a", 0, 0, 0]], "relaxed_in": "r²SCAN", "starting_structure": "a calculated one from the Materials Project", "slab": {"atoms": 24, "thickness_A": 16.8, "surface_cell": {"a": 3.97, "b": 5.61, "gamma": 90.0}}}, "values": {"mean_surface_energy_J_per_m2": 1.8, "work_function_eV": [5.1, 4.93], "mean_tensile_surface_stress_averaged_over_directions_N_per_m": 2.1, "outer_atoms_move_out_from_slab_middle_A": [{"Pt": -0.16}, {"Pt": -0.16, "Ag": 0.14}]}, "ground_state": {"method": "r²SCAN", "program": "dft", "energy_above_hull_meV_per_atom": 44, "magnetic_order": "none"}, "notes_on_the_results": {"notes": ["Another cut of this face gives 1.62 J/m².", "The remaining notes are on the crystal's structure and ground state.", "Another structure of this formula, one from Alexandria in space group R-3m, lies 16 meV per atom below the crystal."]}, "run_times": {"this_property": ["The learned potential PET-OMat, first guess at the structure, which DFT may not use (4 atoms): 8 s on 4 vCPUs (AMD EPYC).", "The learned potential PET-OMat, screening and relaxations of candidate slabs, 3 runs (at most 112 atoms): from 27 s (1 face) to 97 s (8 faces) on 16 vCPUs, summing to 2.5 min.", "r²SCAN relaxation in a fixed cell (28 atoms, 49 k-points, cell with vacuum, 4 steps): 8 s on one H100 GPU.", "r²SCAN relaxation in a fixed cell, 3 runs (cell with vacuum, 4 steps): from 58 s (16 atoms, 100 k-points) to 5.3 min (48 atoms, 35 k-points) on 16 vCPUs (AMD EPYC), summing to 9.4 min.", "r²SCAN single point, 6 runs: from 13 s (4 atoms, 3,332 k-points) to 2.6 min (8 atoms, 1,680 k-points) on 4 vCPUs, summing to 7.2 min.", "r²SCAN single point, 2 runs (cell with vacuum): 1.7 min (24 atoms, 140 k-points) and 2.7 min (48 atoms, 70 k-points) on 16 vCPUs.", "Together these used 4.8 vCPU-hours and 8 s of an H100.", "These runs were for 4 cuts of its faces together."]}}